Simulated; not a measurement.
{"formula": "Ni9Zn2Sn", "space_group": "P4/mmm", "property": "orbital make-up of the electronic states", "method": {"name": "r²SCAN, with Löwdin's projections of the states", "program": "our DFT code", "known_error": "In our tests on 61 crystals, our DFT code and VASP agreed within 0.05 eV on a centre and 1 point on a share nine times in ten, but another choice of orbitals often changes a share by 10 to 60% of itself, and typically moves a centre by 0.1 eV, or by 0.3 for an early metal's d and 0.7 for a metal's p."}, "notes": ["Our DFT code projects the states on free atoms' orbitals, made orthogonal by Löwdin's method, and our own script averages over energy, so counts and shares are approximate.", "A shell's centre is the mean energy of the middle 80% of its filled states, over all its element's atoms, and its marks are the means around their 10% and 90% points. Its count includes its share of the bonds, so a formally empty shell has one too.", "In our tests against measurement (in arXiv:1505.05245 and arXiv:2007.11150), r²SCAN put the d states of Zn and Cd 1.6 to 3.2 eV too high.", "Energies are from the Fermi level, and states are counted down to −12 eV, or −17 for Zn 3d, Sn 5s and Sn 5p. A shell may have gaps between its marks, so its centre is a mean and needn't be a level. Weight in a distant band can pull a mark far out, and the centre too.", "Densities of states are of both spins, and are converged to about 5%, except beside narrow peaks and in dips. Those at the Fermi level are averaged over about 0.1 eV, so beside a steep edge they take in its tail.", "The rest of the states lies in shells that aren't named, such as most elements' outer s, or in no orbital, as between the atoms. Most metals' empty p shells aren't projected on, so their neighbours' counts and shares take in part of that weight.", "These states are calculated without spin–orbit coupling, which would split Sn 5p.", "The remaining notes are on the crystal's structure and ground state.", "r²SCAN can give a metal moments that are too large, or that the real one lacks, and can choose the wrong order."], "caution": "The crystal's structure or ground state is in some doubt; see the notes after the results.", "values": {"filled_shells": {"Ni 3d": {"electrons_per_atom": 8.9, "centre_eV": -1.86, "lower_mark_eV": -3.6, "upper_mark_eV": -0.6}, "Zn 3d": {"electrons_per_atom": 10.0, "centre_eV": -7.21, "lower_mark_eV": -7.4, "upper_mark_eV": -6.5}, "Sn 5s": {"electrons_per_atom": 1.5, "centre_eV": -8.64, "lower_mark_eV": -10.9, "upper_mark_eV": -3.0}, "Sn 5p": {"electrons_per_atom": 3.0, "centre_eV": -4.63, "lower_mark_eV": -7.4, "upper_mark_eV": -2.0}}, "states_at_the_fermi_level_per_eV_per_atom": 0.67, "mean_states_per_eV_per_atom_in_ranges_from_the_fermi_level": {"−1.5 to 0 eV": 2.08, "−0.3 to 0 eV": 0.74, "0 to 0.3 eV": 0.64, "0 to 1.5 eV": 0.45}, "shares_at_the_fermi_level_percent": {"Ni 3d": 80, "Sn 5p": 2, "Sn 5s": 1, "Zn 3d": 1, "the rest": 16}, "states_at_the_fermi_level_per_eV_per_atom_of_its_element": {"Ni 3d": 0.71, "Zn 3d": 0.023, "Sn 5s": 0.1, "Sn 5p": 0.18}}, "structure": {"cell": {"a": 3.615, "c": 10.605}, "sites": [["Ni", "1a", 0, 0, 0], ["Ni", "2e", 0, 0.5, 0.5], ["Ni", "2g", 0, 0, 0.338], ["Ni", "4i", 0, 0.5, 0.1781], ["Zn", "2h", 0.5, 0.5, 0.3398], ["Sn", "1c", 0.5, 0.5, 0]], "relaxed_in": "r²SCAN", "starting_structure": "a calculated one from the Alexandria database"}, "ground_state": {"method": "r²SCAN", "program": "our DFT code", "energy_above_hull_meV_per_atom": 26, "magnetic_order": "ferromagnetic", "kind_of_order_is_decided_in_this_method": false}, "notes_on_the_results": {"notes": ["Within 1.5 eV of the Fermi level the density of states, per eV and atom and averaged over about 0.1 eV, is highest (3.01) at −0.95 eV. Within 1.5 eV of the Fermi level it is lowest (0.28) at +0.90 eV.", "The remaining notes are on the crystal's structure and ground state.", "The magnetic order is undecided, since the lowest states are too close to rank with confidence."]}, "run_times": {"this_property": ["Our DFT code, r²SCAN single point with density of states (12 atoms, 400 k-points, 2,268-point k-mesh for the density of states, spin-polarised): 57 s on 16 vCPUs (AMD EPYC)."]}}